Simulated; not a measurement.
{"formula": "V2Cr13", "space_group": "P-1", "property": "relaxed structure and formation energy", "method": {"name": "r²SCAN", "program": "dft", "known_error": "On magnetic metals in our tests, it missed measured formation enthalpies by 0.08 eV per atom and volumes by 2% on average. Its competing phases and elements may have used any of our builds. Put on one zero, their energies agreed within 0.13 meV per atom in nine of ten, but about one magnetic run in fifty ended in another state."}, "notes": ["A learned potential took the relaxation's first steps, and DFT finished it. No distortion of lower symmetry was looked for, except any that an order of spins or orbitals brings, so the crystal may be unstable against one.", "The hull is built from a list of measured and predicted phases of these elements, in the same method. Most of those were relaxed by a learned potential and then loosely by DFT, which in a few left the potential's cell as it was.", "In our tests the cohesive energies of 22 transition metals missed by 0.4 eV per atom on average, and a compound carries its elements' errors in proportion.", "The states at the Fermi level are averaged over about 0.1 eV.", "A label such as Cr1 counts that element's sites, in the structure's order.", "The formation energy is relative to bcc V and antiferromagnetic bcc Cr.", "r²SCAN puts the magnetic metals Cr, Fe and Co too low in energy beside many of their compounds, so one that has been made can seem unstable, most of all where that element is among its competing phases. In our tests, the formation energies of CoSb, Co₂P, Zr₂Co, HfCo₂, FeGe, FeSi and Cr₃Si lay about 0.1 to 0.2 eV per atom above measured ones, but those of Pt's alloys with Cr or Fe (CrPt₃, FePt, FePt₃ and Fe₃Pt) lay about as far below.", "r²SCAN can give a metal moments that are too large, or that the real one lacks, and can choose the wrong order."], "values": {"formation_energy_eV_per_atom": 0.014, "energy_above_hull_meV_per_atom": 14, "cohesive_energy_eV_per_atom": 3.63, "band_gap_eV": 0.0, "states_at_fermi_level_per_eV_per_atom": 0.51, "unenhanced_sommerfeld_coefficient_mJ_per_K2_per_mol_of_atoms": 1.19, "density_g_per_cm3": 6.65, "volume_Å3_per_atom": 12.94, "magnetic_order": "antiferromagnetic", "kind_of_order_is_decided_in_this_method": true, "net_moment_μB_per_formula_unit": 0.0, "dimensions_of_bonding": 3, "is_polar": false, "nearest_neighbours_Å": {"Cr–Cr": 2.55, "V–Cr": 2.55}, "neighbours": {"V": "13 Cr (8 at 2.55 to 2.58 and 5 at 2.96 to 2.97 Å) and 1 V at 2.93 Å", "Cr1": "12 Cr (8 at 2.56 and 4 at 2.95 Å) and 2 V at 2.96 Å", "Cr2 and Cr3": "12 Cr (6 at 2.55 to 2.57 and 6 at 2.95 to 2.97 Å) and 2 V at 2.56 to 2.58 Å", "Cr4": "13 Cr (8 at 2.55 to 2.57 and 5 at 2.95 to 2.96 Å) and 1 V at 2.97 Å", "Cr5": "3 V (2 at 2.55 and 1 at 2.97 Å) and 11 Cr (6 at 2.56 to 2.58 and 5 at 2.95 to 2.97 Å)", "Cr6": "11 Cr (7 at 2.55 to 2.57 and 4 at 2.95 to 2.96 Å) and 3 V (1 at 2.56 and 2 at 2.97 Å)", "Cr7": "13 Cr (7 at 2.55 to 2.57 and 6 at 2.95 to 2.96 Å) and 1 V at 2.58 Å"}, "lowest_mixture_of_other_formulas": [{"formula": "Cr", "share_of_atoms": 0.867}, {"formula": "V", "share_of_atoms": 0.133}], "energy_above_that_mixture_meV_per_atom": 14}, "structure": {"cell": {"a": 4.901, "b": 6.604, "c": 6.619, "alpha": 66.63, "beta": 82.38, "gamma": 82.14}, "sites": [["V", "2i", 0.1321, 0.8014, 0.4674], ["Cr", "1a", 0, 0, 0], ["Cr", "2i", 0.0656, 0.3991, 0.7337], ["Cr", "2i", 0.2026, 0.2008, 0.1985], ["Cr", "2i", 0.2658, 0.5992, 0.935], ["Cr", "2i", 0.3318, -0.0004, 0.667], ["Cr", "2i", 0.4016, 0.4, 0.3999], ["Cr", "2i", 0.4684, 0.8, 0.1329]], "relaxed_in": "r²SCAN", "before_relaxation": {"source": "a calculated one from the Open Quantum Materials Database", "space_group": "P-1", "cell": {"a": 4.72, "b": 6.362, "c": 6.366, "alpha": 66.4, "beta": 82.21, "gamma": 82.32}, "sites": [["V", "2i", 0.1332, 0.7998, 0.4667], ["Cr", "1a", 0, 0, 0], ["Cr", "2i", 0.0652, 0.3996, 0.736], ["Cr", "2i", 0.2041, 0.2016, 0.1964], ["Cr", "2i", 0.2656, 0.5992, 0.9338], ["Cr", "2i", 0.3348, 0, 0.669], ["Cr", "2i", 0.399, 0.4013, 0.3987], ["Cr", "2i", 0.4696, 0.7998, 0.1318]]}}, "notes_on_the_results": {"notes": ["Another structure of this formula, one from OQMD in space group P-1 too, with much the same sites but 10% smaller in volume, lies 168 meV per atom above the crystal."]}, "run_times": {"relaxation_and_ground_state": ["The learned potential PET-OMat, first guess at the structure, which DFT may not use (15 atoms): 9 s on 4 vCPUs (AMD EPYC).", "r²SCAN single point, 37 runs: from 12 s (15 atoms, 252 k-points, light settings) to 96 s (30 atoms, 256 k-points, spin-polarised) on 16 vCPUs (AMD EPYC), summing to 27 min.", "r²SCAN relaxation, 5 runs: from 33 s (15 atoms, 240 k-points, 5 steps) to 90 s (30 atoms, 120 k-points, spin-polarised, 8 steps) on 16 vCPUs (AMD EPYC), summing to 4.8 min.", "r²SCAN single point, 3 runs (15 atoms, spin-polarised): from 1.9 min (60 k-points) to 6.0 min (240 k-points, light settings) on 16 vCPUs (AMD EPYC), summing to 13 min.", "r²SCAN single point with band energies, 2 runs (30 atoms, 256 k-points, bands at 152 k-points, spin-polarised): 2.6 min each on 16 vCPUs (AMD EPYC).", "Together these used 13 vCPU-hours."]}}